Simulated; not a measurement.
{"formula": "Cu6TaVSe8", "space_group": "P-4m2", "property": "elastic stiffness", "method": {"name": "r²SCAN, from the stresses under strains of about 1% with the atoms relaxed, at 0 K", "program": "dft", "known_error": "In our tests of r²SCAN on semiconductors and insulators without moments, the bulk modulus was typically 6% from the measured one (167 crystals), and the shear modulus 4%, mostly too high (57)."}, "notes": ["The constants are the independent ones, in Voigt's notation, with x along a and y in the plane of a and b.", "The first three moduli are a polycrystal's, as Hill's means of Reuss's and Voigt's bounds, and they give the sound speeds and the Debye temperature. The hydrostatic bulk modulus is a single crystal's, in the limit of zero pressure. The minimum conductivity is Cahill's estimate of what vibrations alone would carry in the same solid fully disordered, at high temperature, and isn't the crystal's.", "An elastically stable crystal can still have unstable vibrations.", "The values leave out spin–orbit coupling.", "The remaining notes are on the crystal's structure and ground state.", "r²SCAN puts Cu's and Ag's filled d levels too high, so such a compound's gap is typically 0.6 to 1.1 eV too narrow, and can close."], "values": {"bulk_modulus_GPa": 38.9, "shear_modulus_GPa": 24.1, "young_modulus_GPa": 59.8, "poisson_ratio": 0.24, "elastically_stable": true, "elastic_constants_GPa": {"C11": 69.7, "C12": 28.7, "C13": 18.2, "C33": 80.1, "C44": 20.3, "C66": 30.8}, "density_g_per_cm3": 5.82, "hydrostatic_bulk_modulus_GPa": 38.9, "bulk_modulus_bounds_GPa": [38.9, 38.9], "shear_modulus_bounds_GPa": [23.5, 24.6], "universal_anisotropy_index": 0.22, "bulk_over_shear_modulus": 1.62, "young_moduli_along_x_y_z_GPa": [56.4, 56.4, 73.4], "linear_compressibilities_along_x_y_z_per_TPa": [8.57, 8.57, 8.59], "longitudinal_sound_speed_km_per_s": 3.49, "transverse_sound_speed_km_per_s": 2.03, "mean_sound_speed_km_per_s": 2.26, "debye_temperature_K": 239, "minimum_lattice_thermal_conductivity_W_per_m_K": 0.53}, "structure": {"cell": {"a": 7.95, "c": 5.623}, "sites": [["Cu", "1a", 0, 0, 0], ["Cu", "1b", 0.5, 0.5, 0], ["Cu", "4i", 0.2479, 0.2479, 0.5], ["Ta", "1c", 0.5, 0.5, 0.5], ["V", "1d", 0, 0, 0.5], ["Se", "4j", 0.2406, 0, 0.2583], ["Se", "4k", 0.2486, 0.5, 0.2498]], "relaxed_in": "r²SCAN", "starting_structure": "a calculated one from the Materials Project"}, "ground_state": {"method": "r²SCAN", "program": "dft", "energy_above_hull_meV_per_atom": 0, "magnetic_order": "none"}, "run_times": {"this_property": ["r²SCAN relaxation in a fixed cell for the elastic constants, 4 runs (16 atoms, 48 k-points): from 24 s (4 steps) to 47 s (5 steps) on 16 vCPUs (Intel Xeon), summing to 2.3 min.", "r²SCAN relaxation in a fixed cell for the elastic constants (16 atoms, 48 k-points, 3 steps): 64 s on 4 vCPUs (Intel Xeon).", "Together these used 41 vCPU-minutes."]}}